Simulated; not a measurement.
{"formula": "TlMo6Se8", "space_group": "R-3", "property": "plasma frequency and Fermi velocity", "method": {"name": "r²SCAN", "program": "The DFT code and BoltzTraP2 26.3.1", "known_error": "In our tests on 28 metals, its plasma frequencies missed the measured ones by 13% in the median and were mostly too high, most of all in the magnets Fe and FeSn, at 1.7 and 2.6 times the measured."}, "notes": ["BoltzTraP2 interpolated the bands from 342 irreducible k-points. The sums over the Fermi surface are at 300 K, without spin–orbit coupling. The plasma frequency is Drude's, unscreened. All electrons are taken to have one mean free path λ, which isn't calculated. Correlations that make electrons heavier are left out."], "values": {"plasma_frequency_eV": 1.28, "rms_fermi_velocity_1e5_m_per_s": 1.41, "resistivity_times_mean_free_path_1e-16_ohm_m2": 49.5, "lowest_plasma_frequency_eV": 1.23, "highest_plasma_frequency_eV": 1.38, "resistivity_times_mean_free_path_along_best_axis_1e-16_ohm_m2": 45.9, "resistivity_times_mean_free_path_along_worst_axis_1e-16_ohm_m2": 51.5}, "structure": {"cell": {"a": 9.714, "c": 12.253}, "sites": [["Tl", "3a", 0, 0, 0], ["Mo", "18f", 0.0101, 0.1629, 0.4099], ["Se", "6c", 0, 0, 0.2478], ["Se", "18f", 0.0122, 0.3693, 0.25]], "relaxed_in": "r²SCAN", "starting_structure": "a calculated one from the Materials Project"}, "ground_state": {"method": "r²SCAN", "program": "dft", "energy_above_hull_meV_per_atom": 44, "magnetic_order": "none"}, "notes_on_the_results": {"notes": ["The plasma frequency is 1.23 eV in the ab plane and 1.38 along c, with a root mean square of 1.28. On their own k-mesh, these sums have 0.71 states per eV and atom at the Fermi level.", "The resistivity times λ is 51.5 × 10⁻¹⁶ Ω m² in the ab plane and 45.9 along c, with a harmonic mean of 49.5."]}, "run_times": {"this_property": ["r²SCAN single point with band energies, 5 runs (15 atoms, 128 k-points): from 11 s (bands at 46 k-points) to 36 s (bands at 342 k-points) on 16 vCPUs (AMD EPYC), summing to 2.1 min.", "BoltzTraP2, band interpolation and Boltzmann transport, 3 runs (15 atoms, 4 bands): from 2 s (46 irreducible k-points) to 3 s (342 irreducible k-points) on 4 vCPUs (AMD EPYC), summing to 7 s.", "Together these used 34 vCPU-minutes."]}}